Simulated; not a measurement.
{"formula": "SrPd2Ge2", "space_group": "I4/mmm", "property": "shifts of the vibrations at Γ with pressure", "method": {"name": "harmonic modes at Γ, from force constants by perturbation theory in r²SCAN, in cells with 2% less and more volume, with the shape and atoms relaxed", "program": "The DFT code, with our own scripts for the modes and their slopes", "known_error": "In our only test on a metal, Sb, the slope was nearly twice the measured one, while in 14 insulators without moments, half of 62 measured slopes, all under 10 cm⁻¹ per GPa, were met within 0.4."}, "notes": ["A Grüneisen parameter is −d ln ν/d ln V, and a slope is that times the frequency over the bulk modulus, both at zero pressure and 0 K.", "In our tests, two codes' Grüneisen parameters differed by up to 0.15 for lines above 170 cm⁻¹, and mostly by up to 0.4 for those from 90 to 150, and none under 90 was compared. For a line near 90 cm⁻¹ that pressure softens fast, they were −5.9 and −4.4.", "In our tests on 20 non-magnetic metals in r²SCAN, 1.5 times the k-points along each axis changed the highest line's Grüneisen parameter by 3% or less in 18, and by 10 and 14% in the other two.", "The k-points can move a metal's low modes far: in our tests a denser mesh raised one by half in one metal, and made a large imaginary one real in another."], "caution": "Some of these results are doubtful; see the notes after them.", "structure": {"cell": {"a": 4.41, "c": 10.233}, "sites": [["Sr", "2a", 0, 0, 0], ["Pd", "4d", 0, 0.5, 0.25], ["Ge", "4e", 0, 0, 0.3702]], "relaxed_in": "r²SCAN", "starting_structure": "a calculated one from the Materials Project"}, "values": {"highest_mode_slope_cm-1_per_GPa": 3.3, "highest_mode_gruneisen_parameter": 1.42, "least_gruneisen_parameter_of_modes_from_50_cm-1": 1.39, "modes": [{"frequency_cm-1": 60, "symmetry": "Eg", "allowed_in": "Raman", "gruneisen_parameter": 3.2, "slope_cm-1_per_GPa": 2.3, "kinetic_energy_and_motion": "Pd 73%, Ge 27%"}, {"frequency_cm-1": 112, "symmetry": "B1g", "allowed_in": "Raman", "gruneisen_parameter": 1.5, "slope_cm-1_per_GPa": 2.0, "kinetic_energy_and_motion": "Pd 100%"}, {"frequency_cm-1": 114, "symmetry": "Eu", "allowed_in": "infrared", "gruneisen_parameter": 2.3, "slope_cm-1_per_GPa": 3.1, "kinetic_energy_and_motion": "Sr 77%, Pd 22%"}, {"frequency_cm-1": 132, "symmetry": "A2u", "allowed_in": "infrared", "gruneisen_parameter": 1.9, "slope_cm-1_per_GPa": 3.0, "kinetic_energy_and_motion": "Sr 80%"}, {"frequency_cm-1": 176, "symmetry": "A2u", "allowed_in": "infrared", "gruneisen_parameter": 1.39, "slope_cm-1_per_GPa": 2.9, "kinetic_energy_and_motion": "Ge 56%, Pd 44%; stretches Pd–Ge"}, {"frequency_cm-1": 185, "symmetry": "A1g", "allowed_in": "Raman", "gruneisen_parameter": 3.06, "slope_cm-1_per_GPa": 6.7, "kinetic_energy_and_motion": "Ge 100%; stretches Ge–Ge"}, {"frequency_cm-1": 193, "symmetry": "Eu", "allowed_in": "infrared", "gruneisen_parameter": 1.54, "slope_cm-1_per_GPa": 3.5, "kinetic_energy_and_motion": "Ge 66%, Pd 30%; stretches Pd–Ge"}, {"frequency_cm-1": 196, "symmetry": "Eg", "allowed_in": "Raman", "gruneisen_parameter": 1.42, "slope_cm-1_per_GPa": 3.3, "kinetic_energy_and_motion": "Ge 73%, Pd 27%; stretches Pd–Ge"}], "bulk_modulus_GPa": 84, "percent_change_of_axes_for_1_percent_of_volume": {"a": 0.32, "c": 0.36}}, "ground_state": {"method": "r²SCAN", "program": "dft", "energy_above_hull_meV_per_atom": 0, "magnetic_order": "none"}, "notes_on_the_results": {"notes": ["If it's really a metal, free electrons largely hide the infrared lines.", "A separate calculation of its harmonic spectrum, by frozen waves, found no imaginary mode at its own wavevectors."]}, "run_times": {"this_property": ["r²SCAN relaxation in a fixed cell, 7 runs (5 atoms, 864 k-points): from 12 s (1 step) to 20 s (3 steps) on 4 vCPUs (AMD EPYC), summing to 1.9 min.", "r²SCAN DFPT Γ-point phonons with their ground state, 3 runs (5 atoms, 864 k-points): 1.7 to 2.1 min each on 16 vCPUs (AMD EPYC), summing to 5.8 min.", "Together these used 1.7 vCPU-hours."]}}